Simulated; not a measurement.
{"formula": "ZnTa2O6", "space_group": "P4_2/mnm", "property": "relaxed structure and ground state", "method": {"name": "HSEsol", "program": "dft", "in_general": "The crystal is relaxed with density functional theory in a plane-wave PAW code, using HSEsol, a hybrid of PBEsol with a quarter of exact exchange at short range, with spin. DFT starts from a learned potential's guess (PET-MAD or PET-OMat) where that lies near the starting structure, and from the starting structure too where the guess goes far. A few collinear magnetic orders are tried wherever a moment survives, and the relaxation keeps the starting symmetry unless such an order lowers it. All this is at 0 K, for perfectly ordered crystals, without zero-point energy, spin–orbit coupling, a Hubbard U or long-range dispersion forces. Here r²SCAN relaxes each crystal first and searches its magnetic orders. HSEsol then relaxes it again on a coarser k-mesh, and its energy is corrected to the usual mesh by the change that r²SCAN shows between the two. In HSE06, where we tested it, that leaves an error of about 2 meV per atom in an insulator, and up to 20 in a metal. Where both functionals give a crystal no moments and a gap of over 0.15 eV, and r²SCAN shows that the coarser mesh displaces its structure, that is corrected in the same way.", "caveats": ["HSEsol keeps HSE06's screening length, which HSE06's authors chose partly by its agreement with 13 solids' measured band gaps, and this crystal may have been among them.", "This is the trirutile form. The usual form is orthorhombic, so a measurement may be of that."]}, "structure": {"cell": {"a": 4.708, "c": 9.13}, "sites": [["Zn", "2a", 0, 0, 0], ["Ta", "4e", 0, 0, 0.332], ["O", "4f", 0.3114, 0.3114, 0], ["O", "8j", 0.2957, 0.2957, 0.3229]], "relaxed_in": "HSEsol", "starting_structure": "a calculated one from the Materials Cloud three-dimensional crystals database, as copied in the data set Massive Atomic Diversity", "before_relaxation": {"space_group": "P4_2/mnm", "cell": {"a": 4.741, "c": 9.156}, "sites": [["Zn", "2a", 0, 0, 0], ["Ta", "4e", 0, 0, 0.332], ["O", "4f", 0.3104, 0.3104, 0], ["O", "8j", 0.2954, 0.2954, 0.3232]]}}, "values": {"volume_Å3_per_atom": 11.24, "density_g_per_cm3": 8.59, "formation_energy_eV_per_atom": -2.705, "band_gap_eV": 4.51, "least_direct_gap_eV": 4.52, "magnetic_order": "none"}, "notes_on_the_results": {"notes": ["Relaxed ZnTa₂O₆: space group P4_2/mnm, 18 atoms in the primitive cell, 11.24 Å³ per atom, 8.59 g/cm³", "Neighbours: Zn has 6 O (2 at 2.07 and 4 at 2.11 Å) [ZnO₆ octahedron, angles 80 to 100°]. Ta has 6 O (2 at 1.96, 2 at 1.97 and 2 at 1.98 Å) [TaO₆ octahedron, angles 79 to 97°]. O1 has 2 Ta at 1.98 Å and 1 Zn at 2.07 Å. O2 has 2 Ta at 1.96 and 1.97 Å and 1 Zn at 2.11 Å. The shortest Zn–Ta distance is 3.03 Å and Ta–Ta 3.07 Å.", "Formation energy: −2.705 eV per atom, from hcp Zn (space group P6_3/mmc), bcc Ta (space group Im-3m) and O₂ molecules.", "Magnetism: no moments.", "r²SCAN had relaxed the crystal to 11.47 Å³ per atom.", "Band gap (HSEsol): 4.51 eV, indirect, from Γ to a point near k = (0.19, 0, 0). At their nearest, the two edges' k-points lie 0.25 Å⁻¹ apart. The least direct gap is 4.52 eV, at Γ. On this structure r²SCAN's gap is 3.54 eV, and direct. Here k is in the reciprocal axes of the conventional cell."]}, "run_times": {"this_calculation": ["r²SCAN single point, 4 runs (18 atoms): from 8 s (18 k-points) to 16 s (192 k-points) on 4 vCPUs (Intel Xeon), summing to 53 s.", "r²SCAN relaxation (18 atoms, 75 k-points, 5 steps): 15 s on 4 vCPUs (Intel Xeon).", "HSEsol relaxation (18 atoms, 18 k-points, 6 steps): 1.7 min on 16 vCPUs (Intel Xeon).", "r²SCAN single point with band energies (18 atoms, 75 k-points, bands at 59 k-points): 5 s on 16 vCPUs (AMD EPYC).", "r²SCAN single point with band energies (18 atoms, 75 k-points, bands at 10 k-points): 13 s on 4 vCPUs (Intel Xeon).", "HSEsol single point with band energies (18 atoms, 32 k-points, bands at 3 k-points): 39 s on 16 vCPUs (AMD EPYC).", "Together these used 44 vCPU-minutes."]}}